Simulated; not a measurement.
{"reaction": "[Ni(NH₃)₅(H₂O)]²⁺ + NH₃ ⇌ [Ni(NH₃)₆]²⁺ + H₂O", "what": "Binding of NH₃, to give Ni(II) with 6 × ammonia, at a net charge of +2", "ligand": {"name": "ammonia", "as_a_neutral_molecule": "NH₃", "SMILES_without_its_movable_protons,_and_with_its_donors_numbered": "[NH3:1]"}, "about": "An equilibrium in water at 25 °C and infinite dilution, of the sort that decides what wet etches, cleans and polishes dissolve and keep in solution. A complex here has one central atom, and is given in its lowest form found, with whatever number of bound waters that has. Ions and ligands are crossed to fill series, so many of these species would really precipitate, polymerise or react further, or form too slowly to be seen, and none of that is considered.", "series": ["Binding of NH₃, to give M(II) with 6 × ammonia, at a net charge of +2", "Binding of L, with a charge of 0, to give Ni(II) with 6 × L, at a net charge of +2", "Binding of NH₃, to give Ni(II) with n × ammonia, at a net charge of +2"], "method": {"solvent": "There are two models of the water, both inside a continuum. The fuller one gives each solute 12 explicit outer waters, beyond any that are bound to its centre. The other has no outer waters. The continuum has no hydrogen bonds, and hydrates small or highly charged ions too weakly, so without outer waters a reaction that neutralises charge is often too favourable by many powers of ten.", "structures": "The learned potential OrbMol-v2, with a cheap continuum and corrections from DFT, searched the number of bound waters, the donors, the protons' places, the shape and the conformation. The lowest forms were then relaxed in B3LYP-D4 by PySCF, in C-PCM water with SMD's radii, with def2-SVP on H to F, def2-TZVP on heavier atoms (less the main groups' f functions), and diffuse functions on N, chalcogens and halogens. They were ranked by their free energy in ωB97M-V, the main method, less 8 kJ/mol for each bound water, which is our estimate of its gain from outer waters. The lowest was given outer waters, as were any close second and any likely form with one or two more bound waters, which may last only among outer ones. The lowest of those was then taken, by that method and the potential's vibrations, or by DFT's own where those were in doubt. It's used in every method. The model with no outer waters uses the form from which that cluster was begun, which needn't be its own lowest. Except under its clusters, a species is described below as it is with no outer waters.", "outer_waters": "The learned potential searched about 250 arrangements of the outer waters on that form, and B3LYP-D4 relaxed the whole of the likeliest cluster in which the solute keeps its protons and ligands. Its vibrations are from one-sided differences of DFT's forces, less the potential's estimate of their anharmonic error. A solute X has the chemical potential of X(H₂O)₁₂, less that of (H₂O)₁₂ at a twelfth of the liquid's concentration. One minimum so stands for the liquid's many arrangements. Bound waters may come off as it relaxes, which leaves more than 12 outer ones, and those further ones are subtracted at water's own chemical potential. The solute's conformation isn't searched again among the waters, so it may keep an inner hydrogen bond that they would really open. A free ligand, or an ion with only water's ligands, usually has the mean of two or three independent searches. Any CCSD(T) value with outer waters is ωB97M-V's, plus what CCSD(T) changes in the reaction without them, in which each proton is for this counted as H₃O⁺ less H₂O. There is none if a species has another form among the waters.", "free_energies": "All methods share the terms for nuclear motion: a rigid rotor with B3LYP-D4's unscaled harmonic vibrations, from differences of its forces, with Grimme's free-rotor entropy for modes under about 100 cm⁻¹. Small imaginary wavenumbers, which waters' nearly free turns often give, count as real. The terms include the spin's multiplicity and the symmetry number, which for a complex and its clusters is that of its donors on the nearest ideal polyhedron, halved if it's chiral and its ligand isn't. A linear complex has the whole molecule's, if that is larger. Other forms, conformers and orbital degeneracy aren't counted. Solutes are at 1 mol/L, and water is the pure liquid.", "energies": "Final energies are single points by PySCF, in the def2-TZVPD basis with density fitting, in SMD's continuum of water at 25 °C, with SMD18's radii for Br and I and at least 2 Å for each metal. Elements past Kr have def2's scalar-relativistic core potentials, and there is no other relativity, no spin–orbit coupling and no counterpoise correction. The second continuum is C-PCM, with 1.2 times the van der Waals radii (1.32 Å for H, and at least 2.4 Å for metals) and no surface tensions. The values in a vacuum are on the same structures. There most ions with two or more negative charges don't bind their last electrons, which only the basis holds in. Open shells are unrestricted. Several fillings of the centre's open shell were tried where its levels lie close. ", "water": "With outer waters, a water molecule's chemical potential is the step from (H₂O)₁₂ to (H₂O)₁₃, by the means of about 16 searches of each. Without them, it's that of one molecule in the continuum, at 55.34 mol/L.", "properties": "Charges, spins and Wiberg's bond orders are of ωB97M-V's orbitals in SMD, in intrinsic atomic orbitals that are built on the free atoms' Hartree–Fock orbitals. The frontier levels are that calculation's too, where the lowest empty one is often a diffuse state, and the dipole is about the centre of mass.", "tests": "Of 464 species that were searched again with twice the starts, 13 came out over 14 kJ/mol lower with outer waters, which is 2.5 powers of ten in a constant, and 13 as much higher. The largest fall was 25 kJ/mol. Of 925 searches of outer waters on ions that had several, 1 ended over 25 kJ/mol above their middle one, or the lower of two. Such a stray is left out, but wouldn't be noticed in a complex with a ligand, which nearly always has only one. In 189 reactions with no outer waters, ωB97M-V/def2-QZVPPD was 2.9 kJ/mol from the main method on average (4.2% of their free energies' mean size). In 189 reactions with no outer waters, ωB97M-V by Psi4 was 0.9 kJ/mol from the main method on average (1.3% of their free energies' mean size).", "runs": "The runs below include those on rival forms, whose warnings needn't apply to the forms that are used."}, "results": [{"model": "with 12 outer waters", "equation": "[Ni(NH₃)₅(H₂O)]²⁺ + NH₃ ⇌ [Ni(NH₃)₆]²⁺ + H₂O", "known_error": "Against 553 binding constants that were measured, or follow from measured constants, ωB97M-V's values with 12 outer waters were 2.5 powers of ten off on average (50% of their mean size), with a mean error of +1.8. The other methods' average misses were: PBE0-D3(BJ) 3.3, r²SCAN-D4 2.9, CCSD(T) 2.5 (on 131). Between like-charged cases that differ only in the ion or the ligand, the 2741 changes were off by 67% of their measured mean size, and 92% of the 1754 of a power of ten or more had the right sign. Within one oxidation state, the 2708 changes were off by 67% of their measured mean size, and 92% of the 1736 of a power of ten or more had the right sign. The check of ωB97M-V, whose marks were 2 powers of ten, 50% and 85%, was missed. For the 270 with a ligand that we class, like this one, as binding by one donor, the mean error was +0.3, with a standard deviation of 1.9. For the 78 with this case's charges, the mean error was +2.4, with a standard deviation of 1.8. For the 43 with this ion, the mean error was +3.4, with a standard deviation of 2.5. For the 23 with this ligand, the mean error was +1.3, with a standard deviation of 1.1.", "scatter": "Independent searches of one solute's outer waters scatter by about 6 kJ/mol, which here is a standard deviation of about 1.5 in the value.", "log₁₀ K of binding": {"ωB97M-V": 1.0, "PBE0-D3(BJ)": -0.7, "r²SCAN-D4": -1.4}, "agreement": "The 3 methods differ in sign, and span 2.4, or 240% of ωB97M-V's value. They share the structures and the model of the water, whose errors aren't in that spread."}, {"model": "with no outer waters", "equation": "[Ni(NH₃)₅(H₂O)]²⁺ + NH₃ ⇌ [Ni(NH₃)₆]²⁺ + H₂O", "known_error": "Against 553 binding constants that were measured, or follow from measured constants, ωB97M-V's values with no outer waters were 9.3 powers of ten off on average (185% of their mean size), with a mean error of +9.3. The other methods' average misses were: PBE0-D3(BJ) 10.0, r²SCAN-D4 10.1, LC-ωPBE-D3(BJ) 10.4, CCSD(T) 9.1 (on 188). Between like-charged cases that differ only in the ion or the ligand, the 2741 changes were off by 121% of their measured mean size, and 93% of the 1754 of a power of ten or more had the right sign. Within one oxidation state, the 2708 changes were off by 120% of their measured mean size, and 93% of the 1736 of a power of ten or more had the right sign. The check of ωB97M-V, whose marks were 2 powers of ten, 50% and 85%, was missed. For the 270 with a ligand that we class, like this one, as binding by one donor, the mean error was +6.9, with a standard deviation of 5.1. For the 78 with this case's charges, the mean error was +4.3, with a standard deviation of 3.5. For the 43 with this ion, the mean error was +9.3, with a standard deviation of 5.4. For the 23 with this ligand, the mean error was +3.0, with a standard deviation of 1.5.", "log₁₀ K of binding": {"ωB97M-V": 1.8, "PBE0-D3(BJ)": 2.3, "r²SCAN-D4": 2.0, "LC-ωPBE-D3(BJ)": 2.5}, "agreement": "The 4 methods agree in sign, and span 0.7, or 39% of ωB97M-V's value. They share the structures and the model of the water, whose errors aren't in that spread.", "in_another_continuum": {"ωB97M-V in C-PCM": 1.5}}], "free_energy's_parts_kJ_per_mol": {"ωB97M-V energy in a vacuum": -36.0, "ωB97M-V SMD solvation": 6.8, "B3LYP-D4 nuclear motion, with spin and symmetry": 18.7, "total with no outer waters": -10.5, "ωB97M-V change to the model with outer waters": 5.0, "total with 12 outer waters": -5.5}, "species": [{"species": "[Ni(NH₃)₅(H₂O)]²⁺", "spin": "triplet", "spins_tried": ["triplet", "singlet"], "ωB97M-V_⟨S²⟩": 2.004, "coordination_number": 6, "shape": "octahedral", "opposite_each_other": ["H₂O and NH₃", "NH₃ and NH₃", "NH₃ and NH₃"], "bonds_to_the_centre": [{"donor": "NH₃", "B3LYP-D4_lengths_Å": [2.125, 2.134, 2.136, 2.136, 2.139], "ωB97M-V_bond_orders": [0.21, 0.2, 0.2, 0.2, 0.2]}, {"donor": "H₂O", "B3LYP-D4_lengths_Å": [2.239], "ωB97M-V_bond_orders": [0.11]}], "ωB97M-V_charges_e": {"Ni": 1.32, "NH₃, on average": 0.12, "H₂O": 0.07}, "ωB97M-V_spin_on_the_centre": 1.72, "most_positive_proton": {"on": "O", "ωB97M-V_charge_e": 0.425, "B3LYP-D4_bond_length_Å": 0.97}, "ωB97M-V_levels_eV": {"highest filled": -9.189, "lowest empty": 0.681}, "ωB97M-V_dipole_D": 2.11, "ωB97M-V_SMD_solvation_energy_kJ_per_mol": -805.6, "B3LYP-D4_zero_point_energy_kJ_per_mol": 562.9, "symmetry_number": 4, "searched": {"relaxations by the learned potential": 880, "constitutions ranked by DFT": 8, "forms that DFT began to relax": 13}, "other_forms": [{"form": "[Ni(NH₃)₅]²⁺", "spin": "triplet", "shape": "square pyramidal", "donors": {"NH₃": 5}, "free_energy_above_it_with_no_outer_waters_kJ_per_mol": {"ωB97M-V": 16.1, "PBE0-D3(BJ)": 9.1, "r²SCAN-D4": 16.5, "LC-ωPBE-D3(BJ)": 6.9}}], "its_clusters_with_outer_waters": [{"hydrogen_bonds_given_to_the_outer_waters": 3, "hydrogen_bonds_taken_from_them": 1, "ωB97M-V_charge_on_them_e": 0.14, "B3LYP-D4_bonds_to_the_centre_Å": {"NH₃": [2.137, 2.138, 2.143, 2.145, 2.149], "H₂O": [2.15]}, "ωB97M-V_chemical_potential_less_that_with_no_outer_waters_kJ_per_mol": 7.6}]}, {"species": "NH₃", "spin": "singlet", "most_positive_proton": {"on": "N", "ωB97M-V_charge_e": 0.304, "B3LYP-D4_bond_length_Å": 1.023}, "ωB97M-V_most_negative_donor's_charge_e": -0.91, "ωB97M-V_levels_eV": {"highest filled": -10.225, "lowest empty": 1.528}, "ωB97M-V_dipole_D": 2.06, "ωB97M-V_SMD_solvation_energy_kJ_per_mol": -13.8, "B3LYP-D4_zero_point_energy_kJ_per_mol": 88.7, "symmetry_number": 3, "searched": {"relaxations by the learned potential": 88, "constitutions ranked by DFT": 1, "forms that DFT began to relax": 1}, "its_clusters_with_outer_waters": [{"hydrogen_bonds_given_to_the_outer_waters": 0, "hydrogen_bonds_taken_from_them": 1, "ωB97M-V_charge_on_them_e": -0.11, "ωB97M-V_chemical_potential_less_that_with_no_outer_waters_kJ_per_mol": 13.4}, {"hydrogen_bonds_given_to_the_outer_waters": 0, "hydrogen_bonds_taken_from_them": 1, "ωB97M-V_charge_on_them_e": -0.12, "ωB97M-V_chemical_potential_less_that_with_no_outer_waters_kJ_per_mol": 7.4}, {"hydrogen_bonds_given_to_the_outer_waters": 1, "hydrogen_bonds_taken_from_them": 1, "ωB97M-V_charge_on_them_e": -0.1, "ωB97M-V_chemical_potential_less_that_with_no_outer_waters_kJ_per_mol": 12.0}]}, {"species": "[Ni(NH₃)₆]²⁺", "spin": "triplet", "spins_tried": ["triplet", "singlet"], "ωB97M-V_⟨S²⟩": 2.004, "coordination_number": 6, "shape": "octahedral", "bonds_to_the_centre": [{"donor": "NH₃", "B3LYP-D4_lengths_Å": [2.158, 2.158, 2.158, 2.158, 2.159, 2.159], "ωB97M-V_bond_orders": [0.19, 0.19, 0.19, 0.19, 0.19, 0.19]}], "ωB97M-V_charges_e": {"Ni": 1.31, "NH₃, on average": 0.12}, "ωB97M-V_spin_on_the_centre": 1.71, "most_positive_proton": {"on": "N", "ωB97M-V_charge_e": 0.324, "B3LYP-D4_bond_length_Å": 1.023}, "ωB97M-V_levels_eV": {"highest filled": -9.17, "lowest empty": 0.787}, "ωB97M-V_dipole_D": 0.04, "ωB97M-V_SMD_solvation_energy_kJ_per_mol": -781.8, "B3LYP-D4_zero_point_energy_kJ_per_mol": 598.3, "B3LYP-D4_symmetric_stretch_of_the_bonds_to_the_centre_cm⁻¹": 356, "symmetry_number": 24, "searched": {"relaxations by the learned potential": 1056, "constitutions ranked by DFT": 5, "forms that DFT began to relax": 9}, "B3LYP-D4_harmonic_wavenumbers_cm⁻¹": "62i 40i 28 41 56 64 137 139 143 179 180 188 189 195 203 256 256 321 323 323 356 476 479 480 534 536 539 573 577 578 585 590 596 1178 1179 1183 1185 1190 1198 1589 1591 1592 1592 1593 1594 1594 1595 1597 1599 1601 1601 3454 3454 3454 3454 3455 3456 3569 3569 3569 3570 3570 3570 3570 3570 3570 3570 3570 3570", "B3LYP-D4_atoms_Å": "Ni 0.000 0.000 0.000; N 1.297 -1.650 0.503; H 0.796 -2.416 0.957; H 1.767 -2.054 -0.311; H 2.036 -1.365 1.150; N -1.722 -1.299 0.029; H -2.276 -1.206 0.883; H -2.357 -1.105 -0.749; H -1.470 -2.288 -0.045; N -1.287 1.678 -0.431; H -0.972 2.529 0.040; H -2.250 1.518 -0.125; H -1.335 1.901 -1.428; N 1.707 1.315 -0.103; H 2.573 0.812 -0.312; H 1.873 1.828 0.766; H 1.598 2.019 -0.837; N 0.266 -0.416 -2.102; H 1.244 -0.604 -2.331; H -0.266 -1.232 -2.413; H -0.025 0.362 -2.698; N -0.244 0.373 2.112; H -1.050 0.968 2.319; H 0.568 0.833 2.529; H -0.384 -0.494 2.636", "its_clusters_with_outer_waters": [{"hydrogen_bonds_given_to_the_outer_waters": 8, "hydrogen_bonds_taken_from_them": 0, "ωB97M-V_charge_on_them_e": 0.22, "B3LYP-D4_bonds_to_the_centre_Å": {"NH₃": [2.149, 2.153, 2.159, 2.161, 2.162, 2.163]}, "ωB97M-V_chemical_potential_less_that_with_no_outer_waters_kJ_per_mol": 14.5}], "the_first_cluster's_B3LYP-D4_atoms_Å": "Ni 0.000 0.000 0.000; N 1.654 -1.326 0.422; H 1.425 -1.943 1.203; H 1.883 -1.929 -0.369; H 2.509 -0.823 0.677; N -1.267 -1.731 -0.183; H -1.603 -2.078 0.715; H -2.095 -1.561 -0.752; H -0.752 -2.494 -0.624; N -1.699 1.279 -0.381; H -1.513 2.269 -0.213; H -2.475 1.006 0.229; H -2.036 1.198 -1.342; N 1.270 1.737 0.177; H 2.192 1.503 0.557; H 0.865 2.443 0.795; H 1.422 2.189 -0.729; N 0.375 -0.109 -2.113; H 0.953 -0.906 -2.381; H -0.511 -0.204 -2.615; H 0.835 0.733 -2.469; N -0.406 0.092 2.122; H -1.370 0.365 2.322; H 0.198 0.746 2.623; H -0.267 -0.832 2.540; O -2.821 -2.335 2.873; H -3.300 -3.153 2.676; H -1.864 -2.589 2.871; O -4.412 -0.815 -1.187; H -4.188 -0.627 -0.241; H -4.811 -1.697 -1.184; O -3.760 -0.213 1.410; H -4.525 0.099 1.915; H -3.404 -0.979 1.926; O 2.812 -2.726 -2.804; H 3.124 -1.919 -2.367; H 2.312 -2.414 -3.599; O 0.386 -4.728 0.808; H 0.382 -4.428 -0.135; H -0.172 -5.519 0.827; O -2.568 -0.511 -3.179; H -3.253 -0.604 -2.470; H -3.040 -0.172 -3.953; O -0.150 -2.939 2.789; H 0.029 -3.598 2.068; H 0.200 -3.343 3.597; O 3.975 0.580 1.262; H 4.803 0.753 0.788; H 4.217 0.638 2.199; O 0.512 -3.937 -1.795; H -0.150 -3.570 -2.422; H 1.360 -3.509 -2.051; O -1.182 -2.795 -3.700; H -1.749 -3.404 -4.196; H -1.742 -1.998 -3.510; O 1.563 2.700 -2.798; H 2.412 2.890 -3.224; H 0.947 3.337 -3.191; O 1.194 -2.083 -4.932; H 0.313 -2.301 -4.544; H 1.152 -1.135 -5.131"}], "run_times": ["a search by a learned potential (OrbMol-v2, with a cheap continuum), with single points by B3LYP-D4 in C-PCM water in PySCF, 4 runs (21 to 28 atoms): 143 to 186 s each on 16 vCPUs (AMD EPYC).", "relaxation of the likeliest forms by B3LYP-D4 in C-PCM water, in PySCF, 5 runs (21 to 25 atoms): 211 to 533 s each on 8 vCPUs (AMD EPYC, Intel Xeon).", "a search by a learned potential (OrbMol-v2, with a cheap continuum), with single points and forces by B3LYP-D4 in C-PCM water in PySCF, 4 runs (24 to 28 atoms): 192 to 292 s each on 16 vCPUs (AMD EPYC, Intel Xeon).", "a search by a learned potential (OrbMol-v2, with a cheap continuum), with single points by B3LYP-D4 in C-PCM water in PySCF, 2 runs (3 to 4 atoms): 18 to 19 s each on 8 vCPUs (AMD EPYC, Intel Xeon).", "relaxation of the likeliest forms by B3LYP-D4 in C-PCM water, in PySCF, 2 runs (3 to 4 atoms): 17 to 23 s each on 4 vCPUs (AMD EPYC).", "vibrations by B3LYP-D4 in C-PCM water, in PySCF, 2 runs (3 to 4 atoms): 5 to 7 s each on 4 vCPUs (AMD EPYC).", "def2-TZVPD single points in PySCF, in four functionals in SMD water, and in ωB97M-V also in C-PCM and a vacuum, 8 runs (3 to 25 atoms): 11 to 842 s each on 4 vCPUs (AMD EPYC, Intel Xeon).", "vibrations by B3LYP-D4 in C-PCM water, in PySCF, 3 runs (21 to 25 atoms): 371 to 637 s each on 16 vCPUs (AMD EPYC, Intel Xeon).", "a search of outer waters by a learned potential (OrbMol-v2, with a cheap continuum), 5 runs (40 to 61 atoms): 514 to 1,112 s each on 32 vCPUs (AMD EPYC).", "relaxation with outer waters by B3LYP-D4 in C-PCM water, in PySCF, 5 runs (40 to 61 atoms): 252 to 1,806 s each on 16 vCPUs (AMD EPYC, Intel Xeon).", "vibrations with outer waters by B3LYP-D4 in C-PCM water, in PySCF, 11 runs (40 to 61 atoms): 763 to 2,458 s each on 32 vCPUs (AMD EPYC, Intel Xeon).", "def2-TZVPD single points in PySCF, in three functionals in SMD water, 2 runs (60 to 61 atoms): 1,804 to 1,924 s each on 16 vCPUs (AMD EPYC).", "def2-TZVPD single points in PySCF, in three functionals in SMD water, 3 runs (40 atoms): 663 to 699 s each on 8 vCPUs (AMD EPYC)."]}